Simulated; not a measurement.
{"formula": "SiN2", "space_group": "Pa-3", "property": "band gap under pressure", "method": {"name": "r²SCAN, from cells of slightly less and more volume with the shape and atoms relaxed, at 0 K", "program": "dft", "known_error": "In our tests of r²SCAN on nine mostly stiff crystals without moments, the gap's dE/d ln V was on average 1.0 eV from the measured one and its dE/dP 7 meV per GPa, though a soft crystal's error per GPa can be many times that."}, "notes": ["The remaining notes are on the crystal's structure and ground state.", "The gap in r²SCAN is typically 20 to 30% too narrow, by our tests."], "values": {"gap_slope_with_pressure_meV_per_GPa": 19.6, "gap_slope_with_log_volume_eV": -6.89, "least_direct_gap_slope_with_log_volume_eV": -3.87, "hydrostatic_bulk_modulus_GPa": 351}, "measured": ["Measured: bulk modulus 354 GPa."], "structure": {"cell": {"a": 4.44}, "sites": [["Si", "4a", 0, 0, 0], ["N", "8c", 0.4043, 0.4043, 0.4043]], "relaxed_in": "r²SCAN", "starting_structure": "a calculated one from the Open Quantum Materials Database"}, "ground_state": {"method": "r²SCAN", "program": "dft", "energy_above_hull_meV_per_atom": 375, "band_gap_eV": 5.75, "magnetic_order": "none"}, "notes_on_the_results": {"notes": ["With 2% less and more volume (steps of 0.02 in ln V), and the shape and atoms relaxed, the pressure changes by +7.32 and −6.74 GPa, which is a bulk modulus of 351 GPa.", "The r²SCAN gap changes by +135 meV when squeezed and by −141 meV when stretched, so dE/d ln V is −6.89 eV and dE/dP is 19.6 meV per GPa.", "The least direct gap changes by +73 meV when squeezed and by −81 meV when stretched, so its dE/d ln V is −3.87 eV and its dE/dP is 11.0 meV per GPa."]}, "run_times": {"this_property": ["r²SCAN relaxation in a fixed cell, 3 runs (12 atoms, 432 k-points): from 5 s (2 steps) to 8 s (3 steps) on 4 vCPUs (AMD EPYC), summing to 18 s.", "r²SCAN single point with band energies, 3 runs (12 atoms, 5×5×5 k-mesh, bands at 37 k-points): 2 to 3 s each on 4 vCPUs (AMD EPYC), summing to 7 s.", "Together these used 1.7 vCPU-minutes."]}}